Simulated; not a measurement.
{"formula": "C21H15FO2S", "space_group": "P2_1", "property": "orbital make-up of the electronic states", "method": {"name": "r²SCAN+rVV10, with Löwdin's projections of the states", "program": "our DFT code", "known_error": "In our tests on 61 crystals, our DFT code and VASP agreed within 0.05 eV on a centre and 1 point on a share nine times in ten, but another choice of orbitals often changes a share by 10 to 60% of itself, and typically moves a centre by 0.1 eV, or by 0.3 for an early metal's d and 0.7 for a metal's p."}, "notes": ["Our DFT code projects the states on free atoms' orbitals, made orthogonal by Löwdin's method, and our own script averages over energy, so counts and shares are approximate.", "A shell's centre is the mean energy of the middle 80% of its filled states, over all its element's atoms, and its marks are the means around their 10% and 90% points. Its count includes its share of the bonds, so a formally empty shell has one too.", "Energies are from the valence-band top, and states are counted down to −12 eV. A shell may have gaps between its marks, so its centre is a mean and needn't be a level. Weight in a distant band can pull a mark far out, and the centre too.", "The shares of the highest filled and the lowest empty state are means over any states that are degenerate with them. Those within 0.3 eV can differ, since a flatter band nearby can outweigh that state.", "The rest of the states lies in shells that aren't named, such as most elements' outer s, or in no orbital, as between the atoms.", "The remaining notes are on the crystal's structure and ground state.", "In a crystal of molecules, the gap in r²SCAN+rVV10 was typically 35 to 45% narrower than by G₀W₀ in our tests."], "caution": "Some of these results are doubtful; see the notes after them.", "structure": {"cell": {"a": 9.954, "b": 6.865, "c": 11.902, "beta": 108.58}, "sites": [["C", "2a", -0.0115, 0.0091, 0.078], ["C", "2a", 0.009, 0.0234, 0.8789], ["C", "2a", 0.036, 0.8363, 0.6293], ["C", "2a", 0.0712, 0.5173, 0.0437], ["C", "2a", 0.0931, 0.528, 0.2377], ["C", "2a", 0.1354, 0.0063, 0.122], ["C", "2a", 0.1564, 0.0244, 0.9247], ["C", "2a", 0.225, 0.5237, 0.2237], ["C", "2a", 0.2207, 0.0134, 0.0473], ["C", "2a", 0.3269, 0.4876, 0.8018], ["C", "2a", 0.3673, 0.5176, 0.3066], ["C", "2a", 0.362, 0, 0.5351], ["C", "2a", 0.3766, 0.0073, 0.0979], ["C", "2a", 0.3801, 0.0733, 0.6473], ["C", "2a", 0.3933, 0.4182, 0.916], ["C", "2a", 0.3915, 0.4425, 0.4209], ["C", "2a", 0.4084, 0.5691, 0.7384], ["C", "2a", 0.4453, 0.0793, 0.2118], ["C", "2a", 0.4602, 0.9273, 0.0345], ["C", "2a", 0.4727, 0.9331, 0.4993], ["C", "2a", 0.4833, 0.5802, 0.2731], ["H", "2a", 0.0403, 0.2181, 0.3816], ["H", "2a", 0.0754, 0.5004, 0.8637], ["H", "2a", 0.0738, 0.8413, 0.553], ["H", "2a", 0.1231, 0.8209, 0.7119], ["H", "2a", 0.1854, 0.993, 0.2169], ["H", "2a", 0.22, 0.0382, 0.8664], ["H", "2a", 0.2135, 0.4716, 0.7607], ["H", "2a", 0.2893, 0.1254, 0.6702], ["H", "2a", 0.3042, 0.3868, 0.4471], ["H", "2a", 0.3314, 0.3541, 0.9665], ["H", "2a", 0.3582, 0.6235, 0.6492], ["H", "2a", 0.3836, 0.1446, 0.262], ["H", "2a", 0.4106, 0.8652, 0.9472], ["H", "2a", 0.4529, 0.8737, 0.4113], ["H", "2a", 0.4661, 0.6369, 0.1847], ["O", "2a", 0.0595, 0.2192, 0.656], ["O", "2a", 0.2128, 0.5179, 0.1058], ["S", "2a", 0.053, 0.5651, 0.3701], ["F", "2a", 0.2297, -0.0073, 0.4559]], "relaxed_in": "r²SCAN+rVV10", "starting_structure": "a measured one from the Crystallography Open Database"}, "values": {"filled_shells": {"C 2p": {"electrons_per_atom": 2.8, "centre_eV": -4.98, "lower_mark_eV": -9.7, "upper_mark_eV": -1.1}, "H 1s": {"electrons_per_atom": 0.7, "centre_eV": -5.98, "lower_mark_eV": -10.2, "upper_mark_eV": -3.2}, "O 2p": {"electrons_per_atom": 4.5, "centre_eV": -4.13, "lower_mark_eV": -8.4, "upper_mark_eV": -0.8}, "S 3p": {"electrons_per_atom": 2.8, "centre_eV": -5.12, "lower_mark_eV": -9.0, "upper_mark_eV": -0.9}, "F 2p": {"electrons_per_atom": 5.3, "centre_eV": -6.41, "lower_mark_eV": -9.5, "upper_mark_eV": -3.6}}, "shares_within_0.3_eV_of_the_valence_band_top_percent": {"C 2p": 87, "O 2p": 7, "S 3p": 3, "F 2p": 1, "the rest": 2}, "shares_within_0.3_eV_of_the_conduction_band_bottom_percent": {"C 2p": 88, "O 2p": 5, "F 2p": 2, "S 3p": 1, "H 1s": 1, "the rest": 4}, "shares_of_the_highest_filled_state_percent": {"C 2p": 91, "O 2p": 4, "F 2p": 2, "S 3p": 1, "the rest": 2}, "shares_of_the_lowest_empty_state_percent": {"C 2p": 87, "O 2p": 5, "F 2p": 1, "S 3p": 1, "H 1s": 1, "the rest": 5}}, "ground_state": {"method": "r²SCAN+rVV10", "program": "our DFT code", "energy_above_hull_meV_per_atom": 224, "magnetic_order": "none"}, "notes_on_the_results": {"notes": ["What a shell has below the lowest energy that is counted, as in the 2s bands of N, O and F, is left out, so its count can be short. That limit may run through a band here, so the marks and centres of H 1s may depend on it.", "The remaining notes are on the crystal's structure and ground state.", "Its volume ends 5% smaller than in the measured structure from which it began. The calculation leaves out thermal and zero-point expansion."]}, "run_times": {"this_property": ["Our DFT code, r²SCAN+rVV10 single point with density of states (80 atoms, 36 k-points, 240-point k-mesh for the density of states): 9.9 min on 16 vCPUs (Intel Xeon)."]}}